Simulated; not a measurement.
{"formula": "C9H16B10N2", "space_group": "P-1", "property": "electric field gradients and quadrupole couplings", "method": {"name": "r²SCAN+rVV10", "program": "dft", "known_error": "In our tests on 74 crystals, 83 quadrupole couplings of various elements lay typically 10% from the measured ones, and within 25% four times in five, though small ones can be far off."}, "notes": ["The gradients are for atoms at rest. Vzz is the tensor's principal value of largest size. A coupling is the size of eQVzz/h, for the isotope's tabulated quadrupole moment Q (Stone, IAEA, INDC(NDS)-0833, 2021). A site's number counts its element's sites in the structure's order.", "Our tests had no ²H, and no ¹⁴N in a molecule. Where water or a CH₃, NH₃ or NH₄ group turns, a measured coupling is an average, and can be far smaller.", "The remaining notes are on the crystal's structure and ground state.", "In a crystal of molecules, the gap in r²SCAN+rVV10 was typically 35 to 45% narrower than by G₀W₀ in our tests."], "values": {"sites": {"C1": {"Vzz_1e21_V_per_m2": -2.16, "asymmetry": 0.48}, "C2": {"Vzz_1e21_V_per_m2": 2.65, "asymmetry": 0.06}, "C3": {"Vzz_1e21_V_per_m2": -2.59, "asymmetry": 0.36}, "C4": {"Vzz_1e21_V_per_m2": 2.53, "asymmetry": 0.24}, "C5": {"Vzz_1e21_V_per_m2": -2.72, "asymmetry": 0.18}, "C6": {"Vzz_1e21_V_per_m2": 2.59, "asymmetry": 0.11}, "C7": {"Vzz_1e21_V_per_m2": 2.23, "asymmetry": 0.34}, "C8": {"Vzz_1e21_V_per_m2": -1.51, "asymmetry": 0.07}, "C9": {"Vzz_1e21_V_per_m2": -1.89, "asymmetry": 0.11}, "H1": {"Vzz_1e21_V_per_m2": 2.07, "asymmetry": 0.03, "isotope": "2H", "quadrupole_coupling_size_MHz": 0.143, "highest_NQR_line_MHz": 0.108}, "H2": {"Vzz_1e21_V_per_m2": 2.9, "asymmetry": 0.07, "isotope": "2H", "quadrupole_coupling_size_MHz": 0.2, "highest_NQR_line_MHz": 0.154}, "H3": {"Vzz_1e21_V_per_m2": 2.03, "asymmetry": 0.01, "isotope": "2H", "quadrupole_coupling_size_MHz": 0.14, "highest_NQR_line_MHz": 0.106}, "H4": {"Vzz_1e21_V_per_m2": 2.88, "asymmetry": 0.09, "isotope": "2H", "quadrupole_coupling_size_MHz": 0.199, "highest_NQR_line_MHz": 0.154}, "H5": {"Vzz_1e21_V_per_m2": 2.89, "asymmetry": 0.06, "isotope": "2H", "quadrupole_coupling_size_MHz": 0.2, "highest_NQR_line_MHz": 0.153}, "H6": {"Vzz_1e21_V_per_m2": 2.03, "asymmetry": 0.03, "isotope": "2H", "quadrupole_coupling_size_MHz": 0.14, "highest_NQR_line_MHz": 0.106}, "H7": {"Vzz_1e21_V_per_m2": 2.03, "asymmetry": 0.03, "isotope": "2H", "quadrupole_coupling_size_MHz": 0.141, "highest_NQR_line_MHz": 0.106}, "H8": {"Vzz_1e21_V_per_m2": 2.03, "asymmetry": 0.03, "isotope": "2H", "quadrupole_coupling_size_MHz": 0.14, "highest_NQR_line_MHz": 0.106}, "H9": {"Vzz_1e21_V_per_m2": 2.91, "asymmetry": 0.07, "isotope": "2H", "quadrupole_coupling_size_MHz": 0.201, "highest_NQR_line_MHz": 0.155}, "H10": {"Vzz_1e21_V_per_m2": 2.05, "asymmetry": 0.03, "isotope": "2H", "quadrupole_coupling_size_MHz": 0.142, "highest_NQR_line_MHz": 0.107}, "H11": {"Vzz_1e21_V_per_m2": 2.81, "asymmetry": 0.0, "isotope": "2H", "quadrupole_coupling_size_MHz": 0.194, "highest_NQR_line_MHz": 0.146}, "H12": {"Vzz_1e21_V_per_m2": 2.05, "asymmetry": 0.03, "isotope": "2H", "quadrupole_coupling_size_MHz": 0.142, "highest_NQR_line_MHz": 0.107}, "H13": {"Vzz_1e21_V_per_m2": 2.89, "asymmetry": 0.07, "isotope": "2H", "quadrupole_coupling_size_MHz": 0.199, "highest_NQR_line_MHz": 0.153}, "H14": {"Vzz_1e21_V_per_m2": 2.65, "asymmetry": 0.03, "isotope": "2H", "quadrupole_coupling_size_MHz": 0.183, "highest_NQR_line_MHz": 0.139}, "H15": {"Vzz_1e21_V_per_m2": 2.04, "asymmetry": 0.03, "isotope": "2H", "quadrupole_coupling_size_MHz": 0.141, "highest_NQR_line_MHz": 0.107}, "H16": {"Vzz_1e21_V_per_m2": 2.05, "asymmetry": 0.02, "isotope": "2H", "quadrupole_coupling_size_MHz": 0.141, "highest_NQR_line_MHz": 0.107}, "B1": {"Vzz_1e21_V_per_m2": -1.51, "asymmetry": 0.48, "Vzz_axis": "towards a neighbouring H", "isotope": "11B", "quadrupole_coupling_size_MHz": 1.48, "highest_NQR_line_MHz": 0.769}, "B2": {"Vzz_1e21_V_per_m2": -1.47, "asymmetry": 0.44, "Vzz_axis": "towards a neighbouring H", "isotope": "11B", "quadrupole_coupling_size_MHz": 1.44, "highest_NQR_line_MHz": 0.744}, "B3": {"Vzz_1e21_V_per_m2": 0.65, "asymmetry": 0.46, "Vzz_axis": "at 65° to its shortest bond (to N)", "isotope": "11B", "quadrupole_coupling_size_MHz": 0.635, "highest_NQR_line_MHz": 0.329}, "B4": {"Vzz_1e21_V_per_m2": -1.56, "asymmetry": 0.46, "Vzz_axis": "towards a neighbouring H", "isotope": "11B", "quadrupole_coupling_size_MHz": 1.53, "highest_NQR_line_MHz": 0.792}, "B5": {"Vzz_1e21_V_per_m2": -1.47, "asymmetry": 0.52, "Vzz_axis": "towards a neighbouring H", "isotope": "11B", "quadrupole_coupling_size_MHz": 1.44, "highest_NQR_line_MHz": 0.753}, "B6": {"Vzz_1e21_V_per_m2": -1.61, "asymmetry": 0.39, "Vzz_axis": "towards a neighbouring H", "isotope": "11B", "quadrupole_coupling_size_MHz": 1.58, "highest_NQR_line_MHz": 0.811}, "B7": {"Vzz_1e21_V_per_m2": -1.49, "asymmetry": 0.42, "Vzz_axis": "towards a neighbouring H", "isotope": "11B", "quadrupole_coupling_size_MHz": 1.46, "highest_NQR_line_MHz": 0.751}, "B8": {"Vzz_1e21_V_per_m2": -1.53, "asymmetry": 0.48, "Vzz_axis": "towards a neighbouring H", "isotope": "11B", "quadrupole_coupling_size_MHz": 1.51, "highest_NQR_line_MHz": 0.781}, "B9": {"Vzz_1e21_V_per_m2": -1.53, "asymmetry": 0.42, "Vzz_axis": "towards a neighbouring H", "isotope": "11B", "quadrupole_coupling_size_MHz": 1.5, "highest_NQR_line_MHz": 0.774}, "B10": {"Vzz_1e21_V_per_m2": -1.38, "asymmetry": 0.42, "Vzz_axis": "towards a neighbouring H", "isotope": "11B", "quadrupole_coupling_size_MHz": 1.36, "highest_NQR_line_MHz": 0.699}, "N1": {"Vzz_1e21_V_per_m2": -4.95, "asymmetry": 0.59, "isotope": "14N", "quadrupole_coupling_size_MHz": 2.45, "highest_NQR_line_MHz": 2.19}, "N2": {"Vzz_1e21_V_per_m2": -7.34, "asymmetry": 0.13, "isotope": "14N", "quadrupole_coupling_size_MHz": 3.63, "highest_NQR_line_MHz": 2.84}}}, "structure": {"cell": {"a": 7.094, "b": 8.97, "c": 10.859, "alpha": 86.23, "beta": 76.58, "gamma": 77.81}, "sites": [["C", "2i", 0.0454, 0.3297, 0.2685], ["C", "2i", 0.0727, 0.6937, 0.916], ["C", "2i", 0.0749, 0.3238, 0.4597], ["C", "2i", 0.0754, 0.336, 0.1369], ["C", "2i", 0.1326, 0.7021, 0.6555], ["C", "2i", 0.2472, 0.728, 0.8396], ["C", "2i", 0.281, 0.7325, 0.7084], ["C", "2i", 0.3755, 0.9684, 0.2482], ["C", "2i", 0.3909, 0.627, 0.3017], ["H", "2i", 0.0122, 0.0053, 0.355], ["H", "2i", 0.0532, 0.6903, 1.0181], ["H", "2i", 0.0502, 0.6742, 0.2583], ["H", "2i", 0.1304, 0.3268, 0.5438], ["H", "2i", 0.2108, 0.3627, 0.0785], ["H", "2i", 0.1853, 0.9435, 0.0833], ["H", "2i", 0.2462, 0.4098, 0.8033], ["H", "2i", 0.2824, 0.0791, 0.7081], ["H", "2i", 0.3597, 0.7513, 0.8842], ["H", "2i", 0.3377, 0.993, 0.4833], ["H", "2i", 0.3691, 0.0894, 0.2305], ["H", "2i", 0.3768, 0.1094, 0.9548], ["H", "2i", 0.4169, 0.7597, 0.6517], ["H", "2i", 0.3904, 0.5068, 0.3203], ["H", "2i", 0.4241, 0.602, 0.0689], ["H", "2i", 0.4263, 0.3508, 0.5324], ["B", "2i", 0.1612, 0.9156, 0.3231], ["B", "2i", 0.1824, 0.7328, 0.2639], ["B", "2i", 0.2376, 0.7518, 0.413], ["B", "2i", 0.2653, 0.8772, 0.1609], ["B", "2i", 0.3576, 0.9073, 0.401], ["B", "2i", 0.3949, 0.319, 0.7735], ["B", "2i", 0.408, 0.6891, 0.1498], ["B", "2i", 0.4159, 0.1367, 0.7131], ["B", "2i", 0.4729, 0.1547, 0.8617], ["B", "2i", 0.4991, 0.7182, 0.3887], ["N", "2i", 0.111, 0.7036, 0.5311], ["N", "2i", 0.1727, 0.3448, 0.3442]], "relaxed_in": "r²SCAN+rVV10", "starting_structure": "a measured one from the Crystallography Open Database"}, "ground_state": {"method": "r²SCAN+rVV10", "program": "dft", "energy_above_hull_meV_per_atom": 213, "magnetic_order": "none"}, "notes_on_the_results": {"notes": ["By Löwdin's projections, B4's p orbital along the axis of Vzz holds 0.99 electrons, and the two across it 0.67 each on average; B6's p orbital along the axis of Vzz holds 0.99 electrons, and the two across it 0.67 each on average; B8's p orbital along the axis of Vzz holds 0.99 electrons, and the two across it 0.67 each on average. These counts move charge from anions to cations, so they compare only between sites with like neighbours, and to about 0.03 electron. In our tests such counts followed large changes of a gradient, but not always those of about 10%."]}, "run_times": {"this_property": ["r²SCAN+rVV10 single point with electric field gradients (74 atoms, 72 k-points): 29 s on 16 vCPUs (Intel Xeon).", "r²SCAN+rVV10 single point (74 atoms, 72 k-points): 33 s on 16 vCPUs (AMD EPYC).", "Together these used 17 vCPU-minutes."]}}